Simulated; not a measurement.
{"formula": "BaSn2O2(OH)2", "space_group": "P2_1/m", "property": "relaxed structure and formation energy", "method": {"name": "r²SCAN+rVV10", "program": "dft", "known_error": "On layered crystals in our tests, it missed measured formation enthalpies by 0.08 eV per atom and volumes by 1.9% on average. Its competing phases and elements may have used any of our builds. Put on one zero, their energies agreed within 0.13 meV per atom in nine of ten, but about one magnetic run in fifty ended in another state."}, "notes": ["The values with spin–orbit coupling rest on a further run, with no atom moved. All the others leave it out.", "The hull is built from a list of measured and predicted phases of these elements, in the same method. Most of those were relaxed by a learned potential and then loosely by DFT, which in a few left the potential's cell as it was.", "The formation energy leaves out zero-point energy, which matters with so much hydrogen.", "A label such as Sn1 counts that element's sites, in the structure's order.", "The formation energy is relative to bcc Ba, grey Sn, O₂ molecules and H₂ molecules.", "The gap in r²SCAN+rVV10 is typically 20 to 30% too narrow, by our tests."], "structure": {"cell": {"a": 7.181, "b": 5.731, "c": 7.514, "beta": 108.46}, "sites": [["Ba", "2e", 0.191, 0.25, 0.4351], ["Sn", "2e", 0.0873, 0.25, 0.8927], ["Sn", "2e", 0.6475, 0.25, 0.1425], ["O", "2e", 0.5289, 0.25, 0.3593], ["O", "2e", 0.7942, 0.25, 0.7081], ["O", "4f", 0.1466, 0.5013, 0.7247], ["H", "2e", 0.6348, 0.25, 0.4805], ["H", "2e", 0.7042, 0.25, 0.7808]], "relaxed_in": "r²SCAN+rVV10", "before_relaxation": {"source": "a measured one from the Crystallography Open Database", "space_group": "P2_1", "cell": {"a": 7.174, "b": 5.762, "c": 7.594, "beta": 107.62}, "sites": [["Ba", "2a", 0.1897, 0, 0.4336], ["Sn", "2a", 0.0883, 0.995, 0.899], ["Sn", "2a", 0.3501, 0.496, 0.8479], ["O", "2a", 0.135, 0.248, 0.726], ["O", "2a", 0.164, 0.747, 0.721], ["O", "2a", 0.204, 0.496, 0.285], ["O", "2a", 0.467, 0.478, 0.63], ["H", "2a", 0.293, 0.5, 0.2], ["H", "2a", 0.367, 0.5, 0.56]]}}, "values": {"formation_energy_eV_per_atom": -1.761, "energy_above_hull_meV_per_atom": 30, "cohesive_energy_eV_per_atom": 4.56, "band_gap_eV": 2.2, "gap_is_direct": false, "least_direct_gap_eV": 2.45, "density_g_per_cm3": 4.99, "volume_Å3_per_atom": 16.3, "magnetic_order": "none", "formation_energy_with_spin_orbit_eV_per_atom": -1.757, "band_gap_with_spin_orbit_eV": 2.2, "least_direct_gap_with_spin_orbit_eV": 2.45, "dimensions_of_bonding": 2, "is_polar": false, "nearest_neighbours_Å": {"O–H": 0.97, "Sn–O": 2.05, "Ba–O": 2.66}, "neighbours": {"Ba": "7 O (5 at 2.66 to 2.74 and 2 at 3.07 Å) [2 more O at 3.56 Å]", "Sn1 and Sn2": "3 O at 2.05 to 2.12 Å [SnO₃ trigonal pyramid]", "O1": "1 H at 0.98 Å, 1 Sn at 2.06 Å and 1 Ba at 2.66 Å", "O2": "1 H at 0.97 Å, 1 Sn at 2.12 Å and 2 Ba at 3.07 Å", "O3": "2 Sn at 2.05 and 2.07 Å (116° apart) and 2 Ba at 2.71 and 2.74 Å", "H1": "1 O at 0.98 Å, facing 1 O at 1.73 Å (O–H···O 172°)", "H2": "1 O at 0.97 Å"}, "shortest_distances_of_other_pairs_Å": {"Sn–Sn": 3.5, "Ba–Sn": 3.74}, "lowest_mixture_of_other_formulas": [{"formula": "BaSn(OH)6", "space_group": "P2_1/c", "share_of_atoms": 0.518, "formation_energy_eV_per_atom": -1.625, "structure_is_from": "the Materials Project"}, {"formula": "BaSnO3", "space_group": "Pm-3m", "share_of_atoms": 0.37, "formation_energy_eV_per_atom": -2.559}, {"formula": "Sn", "share_of_atoms": 0.111}], "energy_above_that_mixture_meV_per_atom": 30}, "measured": ["The calculation began from the structure of COD 1535957 (Zeitschrift für anorganische und allgemeine Chemie 499, 109, 1983).", "Measured on BaSn2H2O4 (P21): volume 16.62 Å³/atom (diffraction)."], "notes_on_the_results": {"notes": ["DFT reaches this structure both by itself and after a learned potential has taken the relaxation's first steps. No distortion of lower symmetry was looked for, except any that an order of spins or orbitals brings, so the crystal may be unstable against one.", "The crystal's relaxation began in space group P2_1 with 18 atoms in the primitive cell, and ended within 0.03 Å of the higher symmetry of space group P2_1/m.", "Through its 7 O, Ba shares edges with 2 Ba and 4 Sn, and corners with 2 Ba and 3 Sn. Through its 3 O, Sn1 shares edges with 3 Ba, and corners with 2 Sn (Sn–O–Sn 116°). Through its 3 O, Sn2 shares an edge with 1 Ba, and corners with 3 Ba and 2 Sn (Sn–O–Sn 116°).", "The strongest bonds, judged by their lengths, form layers, and the shortest contact between those is Sn–H at 2.87 Å. Between atoms other than H it is Sn–Sn at 3.70 Å.", "No other structure of this formula was found to lie lower.", "No moments survive from a start with parallel spins.", "The band gap is indirect, from Γ to a point near k = (0, 0.36, 0.49). The least direct gap lies at the zone-boundary point k = (0, 0, 0.5). Here k is in the reciprocal axes of the conventional cell."]}, "run_times": {"relaxation_and_ground_state": ["r²SCAN+rVV10 single point, 2 runs (18 atoms, 36 k-points, spin-polarised): 9 s each on 16 vCPUs (AMD EPYC).", "r²SCAN+rVV10 single point (18 atoms, 24 k-points): 10 s on 4 vCPUs (AMD EPYC).", "r²SCAN+rVV10 relaxation, 3 runs (18 atoms): from 10 s (24 k-points, 8 steps) to 14 s (150 k-points, 2 steps) on 16 vCPUs (AMD EPYC), summing to 38 s.", "r²SCAN+rVV10 single point with band energies, 3 runs (18 atoms, 36 k-points): from 7 s (bands at 17 k-points) to 18 s (bands at 93 k-points) on 16 vCPUs (AMD EPYC), summing to 35 s.", "r²SCAN+rVV10+SOC single point with band energies (18 atoms, 24 k-points, bands at 15 k-points): 21 s on 16 vCPUs (AMD EPYC).", "Together these used 31 vCPU-minutes."]}}